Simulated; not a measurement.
{"property": "how strain changes a hop's barrier", "host": "fluorite-type CaF2", "formula": "CaF2", "defect": "an interstitial vanadium", "symbol": "V_i", "method": "Plane-wave PAW DFT, in a supercell of 120 sites with one k-point away from Γ, Gaussian smearing of 0.01 eV and no symmetry, at 0 K and without vibrations, dispersion or spin–orbit coupling. The starts are the lowest form and the highest saddle of the lowest path for long-range travel that a search with elastic bands had found in r²SCAN, without strain and with an older build. r²SCAN relaxed the atoms to 0.005 eV/Å without strain, and to 0.01 at each strain of the series. The saddle, to twice those forces, came from a minimum-mode search that tested its curvature and order once but not its ends, and was mostly followed by relaxations across that mode and our own Newton steps along it. HSE06 and PBEsol each moved the atoms again, without strain. Each method has its own lattice and elastic constants, and its cutoff's middle is 570 eV in r²SCAN, 510 eV in HSE06 and 510 eV in PBEsol. Each relaxed cell was searched for lower electronic states, with an open shell's net spin held. A strained one starts from the unstrained structure and magnetic order, so another form may come lower under strain. Dipoles come from the stress less the perfect supercell's, averaged over the defect's own symmetry. Charged formation energies have Kumagai and Oba's correction, with r²SCAN's static permittivity and its slope in the strain. Their dipoles take the band edge's own slope, in place of the program's estimated offset. A barrier is a plain difference of energies.", "known_error": "This kind missed its check against measurements. The main methods missed five measured migration volumes, all small, by 93% of their mean size on average. Only one was in a host with a gap, germanium, where r²SCAN has the right sign but over twice the size. No saddle's anisotropy was checked. A migration volume can depend on the supercell's size, mostly in oxides and Ge. In r²SCAN a larger supercell changed 13 of 77 migration volumes by over 10% and 0.5 Å³, with a median of 19% among those. Ten of them were among the 32 in oxides, and two among the five in Ge.", "definitions": "Strain and stress are positive in tension. The conventional cell's a lies along x and its b in the plane of x and y, and tensors are listed as xx, yy, zz, yz, xz and xy. The elastic dipole is minus the formation energy's slope in the strain, with the atoms' chemical potentials fixed. The relaxation volume is that energy's slope in the pressure, where 1 Å³ is 6.24 meV/GPa. It's the crystal's change of volume at a fixed number of sites. An atom's listed neighbours are only its nearest, and may leave out bonds that are over about a tenth longer. A charged defect's values depend on where its electrons go, and have the Fermi level tied to the valence band's top unless they name the conduction band. Where a strain splits either edge, dipoles and slopes take its mean. The barrier is the saddle's energy over the lowest form's, which needn't lie beside it, and leaves out the defect's formation. The migration dipole is the saddle's less the mean over the lowest form's orientations, and a positive migration volume means that pressure raises the barrier. Under biaxial strain the crystal is a film on the named plane with a free face, and under uniaxial stress a bar along the named direction with free sides, both by linear elasticity. Slopes are for the printed orientation under each equivalent plane or direction. The series takes at each sign the one that lowers the energy most, as if the defect could turn, and does so for the form and the saddle separately, so it gives the easiest copy of this hop, which needn't be enough for long-range travel. The barrier's slopes hold only while a strain splits the lowest form's orientations by less than kT.", "notes": ["In the search its energy depended noticeably on the supercell's size.", "This charge needn't be the stable one at a given Fermi level.", "All the methods share a supercell and k-point that needn't have the host's symmetry. Where an unpaired electron has nearly equal orbitals to choose from, that can pick one or turn the dipole.", "In r²SCAN the correction for the charge's images gives +12 Å³ of the relaxation volume of the lowest form, which is less sure for that.", "In r²SCAN the correction for the charge's images gives +12 Å³ of the relaxation volume of the saddle, which is less sure for that."], "host_crystal": {"space_group": "Fm-3m", "a_b_c_Å": {"r²SCAN": [5.438, 5.438, 5.438], "HSE06": [5.468, 5.468, 5.468], "PBEsol": [5.42, 5.42, 5.42]}, "volume_per_atom_Å3": {"r²SCAN": 13.4, "HSE06": 13.62, "PBEsol": 13.27}, "bulk_modulus_GPa": {"r²SCAN": 89, "HSE06": 83, "PBEsol": 86}, "elastic_constants_in_r²SCAN_GPa": {"C11": 172, "C12": 48, "C44": 35}, "band_gap_eV": {"r²SCAN": 8.03, "HSE06": 9.34, "PBEsol": 7.24}, "gap_under_pressure_meV_per_GPa": {"r²SCAN": 67.1, "HSE06": 76.0, "PBEsol": 67.5}}, "lowest_form": {"charge": 3, "net_spin_μB": 2, "structure_in_r²SCAN": {"point_group_within_0.04_Å": "m-3m", "in_words": "One V lies between the sites, with 8 F at 2.07 Å and 6 Ca at 2.99 to 3.00 Å. The largest moments, in μB, are 1.79 on V.", "nearest_atoms_Å": ["V 0.00 0.00 0.00", "F 1.19 -1.19 1.20", "F -1.19 -1.20 -1.20", "F 1.19 1.20 1.20", "F -1.19 1.19 -1.20", "F -1.19 -1.20 1.19", "F 1.20 -1.19 -1.19", "F -1.20 1.19 1.19", "F 1.19 1.20 -1.19", "Ca 2.99 0.01 0.01", "Ca -2.99 -0.01 -0.01", "Ca 0.00 3.00 0.00", "Ca 0.00 0.00 -3.00", "Ca 0.00 0.00 3.00", "Ca 0.00 -3.00 0.00"]}, "Bader_charges_and_volumes_in_r²SCAN": "V +2.02 e and 7.6 Å³; the perfect host's Ca +1.69 e and 11.3 Å³; the perfect host's F -0.85 e and 14.4 Å³", "elastic_dipole_eV": {"r²SCAN": [14.8, 14.8, 14.8, 0.0, 0.0, 0.0], "HSE06": [14.5, 14.5, 14.5, 0.0, 0.0, 0.0], "PBEsol": [14.6, 14.6, 14.6, 0.0, 0.0, 0.0]}, "relaxation_volume_Å3": {"r²SCAN": 26.5, "HSE06": 27.8, "PBEsol": 27.1}, "relaxation_volume_with_the_Fermi_level_at_the_conduction_band_Å3": {"r²SCAN": 58.8, "HSE06": 64.3, "PBEsol": 59.5}}, "saddle": {"charge": 3, "net_spin_μB": 2, "structure_in_r²SCAN": {"point_group_within_0.04_Å": "1", "in_words": "One V has 6 F at 1.87 to 2.00 Å, and lies 0.89 Å from a site of Ca, which in the perfect crystal has 8 neighbours at a mean 2.35 Å. One F lies between the sites, with 1 V at 1.87 Å. One Ca lies between the sites, with 6 F at 2.16 to 2.30 Å, 1 Ca at 2.79 Å, 1 V at 2.82 Å and 1 Ca at 3.11 Å. A site of F, which in the perfect crystal has 4 neighbours at a mean 2.35 Å, is empty, with 1 Ca at 2.47 Å, 1 Ca at 2.78 Å, 1 Ca at 3.02 Å and 1 V at 3.16 Å from its middle. A site of F, which in the perfect crystal has 4 neighbours at a mean 2.35 Å, is empty, with 3 Ca at 2.40 to 2.53 Å and 1 V at 2.58 Å from its middle. A site of F, which in the perfect crystal has 4 neighbours at a mean 2.35 Å, is empty, with 4 Ca at 2.43 to 2.54 Å from its middle. In all, the count of empty sites is 3, and that of guests and atoms off their own sites 5. The host's other largest moves are F by 0.91 Å, Ca by 0.67 Å, F by 0.61 Å and F by 0.52 Å. The largest moments, in μB, are 1.78 on V.", "nearest_atoms_Å": ["V 1.70 -1.06 -0.93", "F 3.43 -0.36 -0.82", "Ca 0.20 1.28 -0.47", "F 0.24 -0.79 0.40", "F -1.93 0.93 0.29", "F 2.38 -2.14 0.50", "F 2.56 -2.06 -2.32", "F 1.59 0.52 -2.13", "F 0.11 -1.80 -1.89", "F -0.78 1.23 -2.39", "F 2.09 1.09 0.61", "F -0.30 3.21 0.49", "Ca -2.16 2.62 -1.15", "Ca -1.68 -0.52 1.99", "Ca -4.38 -0.53 -0.92", "Ca -1.71 -3.25 -0.92", "Ca -4.47 2.35 1.94", "Ca 1.09 -3.31 1.99", "Ca 1.24 2.48 2.21"]}, "Bader_charges_and_volumes_in_r²SCAN": "V +2.06 e and 8.0 Å³; F -0.73 e and 11.1 Å³; Ca +1.62 e and 11.2 Å³", "elastic_dipole_eV": {"r²SCAN": [20.6, 22.4, 17.3, 1.5, 5.2, -6.3], "HSE06": [21.2, 21.5, 15.9, 0.6, 4.5, -7.1], "PBEsol": [20.5, 21.5, 17.0, 0.9, 4.4, -6.3]}, "relaxation_volume_Å3": {"r²SCAN": 36.0, "HSE06": 37.5, "PBEsol": 36.5}, "relaxation_volume_with_the_Fermi_level_at_the_conduction_band_Å3": {"r²SCAN": 68.3, "HSE06": 74.0, "PBEsol": 68.9}}, "hop": {"largest_moves_between_its_ends": "Ca by (1.4, 1.8, -0.8) Å, F by (-1.3, 1.5, 1.3) Å and F by (-1.8, -0.3, -0.1) Å", "barrier_eV": {"r²SCAN": 2.51, "HSE06": 2.31, "PBEsol": 2.4}, "migration_dipole_eV": {"r²SCAN": [5.9, 7.7, 2.5, 1.5, 5.2, -6.3], "HSE06": [6.9, 7.2, 1.6, 0.6, 4.5, -7.1], "PBEsol": [5.9, 7.0, 2.5, 0.9, 4.4, -6.3]}, "migration_volume_Å3": {"r²SCAN": 9.6, "HSE06": 10.1, "PBEsol": 9.5}, "slopes_of_the_barrier": {"meV_per_%_of_biaxial_strain": {"(0 0 1)": {"r²SCAN": -122, "HSE06": -132, "PBEsol": -115}, "(0 1 0)": {"r²SCAN": -41, "HSE06": -48, "PBEsol": -45}, "(1 0 0)": {"r²SCAN": -69, "HSE06": -52, "PBEsol": -61}}, "meV_per_%_of_strain_under_uniaxial_stress": {"[1 1 0]": {"r²SCAN": 61, "HSE06": 70, "PBEsol": 64}, "[1 -1 0]": {"r²SCAN": -125, "HSE06": -139, "PBEsol": -123}, "[1 0 -1]": {"r²SCAN": 66, "HSE06": 54, "PBEsol": 53}, "[0 1 1]": {"r²SCAN": -40, "HSE06": -23, "PBEsol": -29}, "[1 0 1]": {"r²SCAN": -88, "HSE06": -79, "PBEsol": -76}, "[0 1 -1]": {"r²SCAN": 4, "HSE06": -4, "PBEsol": -2}}}, "classical_rates_with_an_assumed_prefactor_of_1e13_per_s": {"at_400_°C": {"log10_of_hops_per_s": {"r²SCAN": -5.8, "HSE06": -4.3, "PBEsol": -5.0}, "factor_at_1_GPa_of_pressure": {"r²SCAN": 0.35, "HSE06": 0.34, "PBEsol": 0.36}, "range_of_the_methods_in_decades": 1.4}}}, "agreement_of_the_methods": "Each of the defect's volumes and slopes has 3 methods. Of the 13 that aren't close to zero, they agree on every sign, and their range is a median 13% of the largest size.", "series_in_r²SCAN": {"hydrostatic_pressure": {"volume_change_%": [-1.5, 0.0, 1.5], "pressure_GPa": [1.39, 0.0, -1.29], "lowest_form": {"mean_distance_from_V_to_its_8_nearest_F_Å": [2.066, 2.069, 2.072]}, "saddle": {"mean_distance_from_V_to_its_6_nearest_F_Å": [1.94, 1.947, 1.954]}, "barrier_eV": [2.587, 2.505, 2.425]}, "biaxial_strain_on_(0 0 1)_unless_another_is_named": {"strain_%": [-2.0, -1.0, 0.0, 1.0, 2.0], "stress_GPa": [-4.1, -1.99, 0.0, 1.87, 3.64], "volume_change_per_unit_strain": 1.44, "lowest_form": {"mean_distance_from_V_to_its_8_nearest_F_Å": [2.063, 2.066, 2.069, 2.072, 2.073]}, "saddle": {"plane": ["(0 1 0)", "(0 1 0)", null, "(0 0 1)", "(0 0 1)"], "mean_distance_from_V_to_its_6_nearest_F_Å": [1.936, 1.941, 1.947, 1.949, 1.958]}, "barrier_eV": [2.523, 2.53, 2.505, 2.366, 2.195]}, "uniaxial_stress_along_[1 1 0]_unless_another_is_named": {"strain_%": [-1.0, 0.0, 1.0], "stress_GPa": [-1.04, 0.0, 1.02], "volume_change_per_unit_strain": 0.38, "lowest_form": {"mean_distance_from_V_to_its_8_nearest_F_Å": [2.068, 2.069, 2.069]}, "saddle": {"direction": ["[1 0 -1]", null, "[1 -1 0]"], "mean_distance_from_V_to_its_6_nearest_F_Å": [1.949, 1.947, 1.947]}, "barrier_eV": [2.436, 2.505, 2.382]}}, "run_times": ["r²SCAN relaxation and search for lower states of the perfect supercell, in the DFT code (120 atoms): 142 s on 8 vCPUs (AMD EPYC).", "r²SCAN relaxation and search for lower states, in the DFT code (121 atoms): 226 s on 8 vCPUs (AMD EPYC 9755).", "r²SCAN relaxations and searches for lower states under strain of the perfect supercell, in the DFT code, 6 runs (120 atoms): 189 to 493 s each on 8 vCPUs (AMD EPYC, Intel Xeon).", "r²SCAN relaxations and searches for lower states under strain, in the DFT code (121 atoms): 1,463 s on 8 vCPUs (AMD EPYC 9755).", "r²SCAN saddle search and search for lower states, in the DFT code (121 atoms): 2,262 s on 8 vCPUs (AMD EPYC 9755).", "r²SCAN saddle searches and searches for lower states under strain, in the DFT code (121 atoms): 5,274 s on 8 vCPUs (AMD EPYC 9755).", "HSE06 relaxation and search for lower states of the perfect supercell, in the DFT code (120 atoms): 22 s on one H200.", "HSE06 relaxation and search for lower states, in the DFT code (121 atoms): 25 s on one H100.", "HSE06 saddle search and search for lower states, in the DFT code (121 atoms): 155 s on one H100.", "PBEsol relaxation and search for lower states of the perfect supercell, in the DFT code (120 atoms): 75 s on 8 vCPUs (AMD EPYC).", "PBEsol relaxation and search for lower states, in the DFT code (121 atoms): 159 s on 8 vCPUs (AMD EPYC 9755).", "PBEsol saddle search and search for lower states, in the DFT code (121 atoms): 303 s on 8 vCPUs (AMD EPYC 9755)."]}